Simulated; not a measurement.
{"title": "Dissociative adsorption, on bare TiN(100): CoCp(CO)₂ dissociates at its bond to CO", "sort": "dissociative adsorption", "process": "Steps of this sort occur in chemical vapour and atomic layer deposition. These molecules and this surface are one of many combinations that were calculated for comparison, and need not be a working process.", "equation": "CoCp(CO)₂ → Co(C₅H₅)(CO)* + CO*", "notation": "A star marks what is bound to the surface. Cp is cyclopentadienyl and CO is carbonyl.", "surface": "bare TiN(100)", "molecules": ["CoCp(CO)₂, dicarbonyl(cyclopentadienyl)cobalt"], "series": [{"series": "on several surfaces: CoCp(CO)₂ dissociates at its bond to CO", "what_changes": "the surface", "here": "bare TiN(100)"}], "method": {"slab": "The slab was cut from the bulk crystal, with 4 atomic layers. The lowest 2 are held at the bulk's places. The cell has r²SCAN+rVV10's own lattice constants. For this record DFT relaxed all but the 52 held atoms of the slab's 104 (Ti₅₂N₅₂), in a periodic cell of 10.77 by 10.77 Å at 90° (1.16 nm²) that is 25 Å high.", "dft": "Plane-wave PAW DFT in our DFT code, with a cutoff of 540 eV (around which the plane waves fade out), a 3×3 mesh of k-points centred on Γ, Gaussian smearing of 0.2 eV and a dipole correction. Each gas is one molecule in a box, at the same cutoff. Structures were converged on r²SCAN+rVV10's own forces, to 0.03 eV/Å unless a doubt says otherwise, by our optimiser, in which a learned potential only chooses the next point. Each energy is then a single point with a search for lower electronic states, magnetic ones included. The values in rev-vdW-DF2 and RPBE are such single points on r²SCAN+rVV10's structures, and not those methods' own minima or saddles. RPBE has no dispersion term, so can put a state that dispersion binds, as it does a large adsorbed molecule, far too high. The values on a finer k-mesh are single points on the same structures.", "search": "Paths were searched with the potential PET-MAD (PET-MAD-S 1.6, learned from r²SCAN without spin), with D3(BJ) added. From 6 choices of reacting atoms it relaxed 224 poses with the bonds half made, tried to climb from 38 of them to saddles, and drove the bonds from 20 other starts, and found 18 paths, repeats included. The choices were of these sorts: with the molecule's Co brought to an N atom bonded to five Ti, and its C to a Ti atom bonded to five N; over one Ti atom; with the molecule's Co brought to a Ti atom bonded to five N, and its C to a Ti atom bonded to five N. A second learned potential made 165 further searches for saddles and relaxed 200 poses of the adsorbed gas. The path that is given began as the second potential's proposal. 7 of the lowest paths were then tried in DFT. The record gives one that runs downhill from the gas if there is one, and otherwise the lowest, preferring those without side reactions. Each saddle has a negative curvature in DFT, and was followed down on both sides. A lower path, or another reaction altogether, may exist. Any barrier between the gas and the path's start wasn't searched for in DFT.", "zero_point_terms": "They are harmonic, from the vibrations of 13 atoms at and around the reacting bonds, with all the others held. Each is for r²SCAN+rVV10's own states, and needn't suit a method whose value is between others. None is given for a value whose free molecule isn't wholly among those atoms.", "warnings": "The optimiser's points go through the program's interface for dynamics, which can warn of a trajectory's energy whenever the search jumps to an unrelated structure. A real change of electronic state at a given structure shows against its single point, and is then listed as a doubt."}, "known_errors": ["This sort of step missed our check against measurements. Against 10 barriers from the gas to the dissociation of H₂, CH₄ and NH₃ on elemental metals, derived from experiments, r²SCAN+rVV10 was off by 0.34 eV on average (55% of their mean size), and too low in 9. Of 24 differences over 0.3 eV between those cases, r²SCAN+rVV10 had the right sign in 24, and was off by 0.26 eV (35%) on average. Most of the references are for a rigid face, where ours relaxes. That of H₂ on Ru is on the way in from the gas, where ours is a later saddle. No precursor was checked.", "In 97 random steps of this kind, searched with one potential, a second search with twice the tries found a path more than 0.1 eV lower, or one with no barrier, in 16, where barriers averaged 0.9 eV. Three slower ones hadn't ended, and neither search can find a mechanism that wasn't among its routes.", "On our structures, mostly of non-metals, VASP's single points repeated 133 of r²SCAN+rVV10's barriers to 0.008 eV on average (1% of their mean size), and 159 reaction energies to 0.012 eV (1%). A finer k-mesh moved such values by under 0.01 eV on average (under 1%), and by 0.17 eV at most.", "Reactions weren't tested so.", "Energies are electronic ones, extrapolated to no smearing, with no zero-point, thermal or entropy terms and no spin–orbit coupling. They hold for this slab and coverage, and the slab's size wasn't varied for this case."], "doubts": ["Some of these results are doubtful; see the notes after them."], "reacting_bonds": {"site_and_mechanism": "with the molecule's Co brought to a Ti atom bonded to five N, and its C to a Ti atom bonded to five N", "bonds_to_break": ["Co105–C118"], "pairs_that_the_search_drew_together": ["Co105–Ti82", "C118–Ti86"]}, "outcome": "One saddle was found on the path.", "values": [{"quantity": "barrier", "definition": "The energy of the saddle less that of the adsorbed complex. The path itself starts 0.22 eV above the latter, and no barrier between those two was calculated.", "eV": {"r²SCAN+rVV10": 0.34, "rev-vdW-DF2": 0.26, "RPBE": 0.34, "r²SCAN+rVV10 on a finer k-mesh": 0.35}, "agreement": "The slab's 2 methods with dispersion span 0.08 eV, or 24% of r²SCAN+rVV10's value.", "zero_point_term_to_add_eV": {"r²SCAN+rVV10": -0.03}}, {"quantity": "saddle's energy from the gas", "definition": "The energy of the saddle less that of the reactants apart. It's negative where the saddle lies below the gas's level.", "eV": {"r²SCAN+rVV10": -1.04, "rev-vdW-DF2": -0.68, "RPBE": 0.76, "r²SCAN+rVV10 on a finer k-mesh": -1.01}, "agreement": "The slab's 2 methods with dispersion agree on the sign, and span 0.36 eV, or 35% of r²SCAN+rVV10's value. RPBE, without dispersion, has the opposite sign to r²SCAN+rVV10."}, {"quantity": "reverse barrier", "definition": "The energy of the saddle less that of the path's end.", "eV": {"r²SCAN+rVV10": 0.03, "rev-vdW-DF2": 0.01, "RPBE": 0.06, "r²SCAN+rVV10 on a finer k-mesh": 0.03}, "agreement": "The slab's 2 methods with dispersion span 0.02 eV.", "zero_point_term_to_add_eV": {"r²SCAN+rVV10": -0.01}}, {"quantity": "largest rise", "definition": "Each method's own largest rise from one state to a later one, between the reactants and the products, among the states that it calculated. In r²SCAN+rVV10 it's from the adsorbed complex to the saddle.", "eV": {"r²SCAN+rVV10": 0.34, "rev-vdW-DF2": 0.26, "RPBE": 0.76, "r²SCAN+rVV10 on a finer k-mesh": 0.35}, "agreement": "The slab's 2 methods with dispersion span 0.08 eV, or 24% of r²SCAN+rVV10's value.", "zero_point_term_to_add_eV": {"r²SCAN+rVV10": -0.03}}, {"quantity": "adsorption energy", "definition": "The energy of the adsorbed complex less that of the reactants apart. It's negative where the gas binds, before it reacts. Only places near the reacting sites were searched.", "eV": {"r²SCAN+rVV10": -1.37, "rev-vdW-DF2": -0.94, "RPBE": 0.42, "r²SCAN+rVV10 on a finer k-mesh": -1.36}, "agreement": "The slab's 2 methods with dispersion agree on the sign, and span 0.43 eV, or 31% of r²SCAN+rVV10's value. RPBE, without dispersion, has the opposite sign to r²SCAN+rVV10."}, {"quantity": "reaction energy", "definition": "The energy of the path's end less that of the reactants apart. It's negative where the step releases energy. The product is the minimum in which this path ends, and may not be the lowest.", "eV": {"r²SCAN+rVV10": -1.07, "rev-vdW-DF2": -0.69, "RPBE": 0.7, "r²SCAN+rVV10 on a finer k-mesh": -1.04}, "agreement": "The slab's 2 methods with dispersion agree on the sign, and span 0.38 eV, or 36% of r²SCAN+rVV10's value. RPBE, without dispersion, has the opposite sign to r²SCAN+rVV10."}, {"quantity": "reaction energy to the lowest product found", "definition": "The same equation's energy, to the lowest product of this equation alone that DFT met in its search for paths, relaxed again. This case's series take this value. In it Ti82 is bonded to N69, N95, N103, N94 and N104; Co105 is bonded to N100, C118, C106, C110, C107, C109 and C108; C116 is bonded to O117 and Ti85.", "eV": {"r²SCAN+rVV10": -1.39, "rev-vdW-DF2": -1.17, "RPBE": 0.47, "r²SCAN+rVV10 on a finer k-mesh": -1.38}, "agreement": "The slab's 2 methods with dispersion agree on the sign, and span 0.22 eV, or 16% of r²SCAN+rVV10's value. RPBE, without dispersion, has the opposite sign to r²SCAN+rVV10."}], "rate_constants": {"about": "log₁₀ of rates in s⁻¹ over one saddle at one site, by harmonic transition-state theory. Each takes its method's energies, and r²SCAN+rVV10's quantum vibrations of the atoms that the zero-point terms cover, with those under 50 cm⁻¹ raised to that. The spread is that of the methods with dispersion. It isn't the whole error, since tunnelling, other paths, anharmonic motion and the other atoms' entropy are left out. None is given where a barrier is too low for the theory, or from a molecule that the method binds by under 3kT. They haven't been checked against measurements, and aren't rates of growth or etching.", "tables": [{"of": "From the adsorbed complex over the saddle. The molecule can desorb instead, so this doesn't rank gases by how readily they react.", "rates": [{"celsius": 100, "log10_per_second": {"r²SCAN+rVV10": 9.0, "rev-vdW-DF2": 10.0, "RPBE": null}, "spread_in_decades": 1.0}, {"celsius": 200, "log10_per_second": {"r²SCAN+rVV10": 9.9, "rev-vdW-DF2": 10.8, "RPBE": null}, "spread_in_decades": 0.9}, {"celsius": 300, "log10_per_second": {"r²SCAN+rVV10": 10.5, "rev-vdW-DF2": 11.2, "RPBE": null}, "spread_in_decades": 0.7}, {"celsius": 400, "log10_per_second": {"r²SCAN+rVV10": 11.0, "rev-vdW-DF2": 11.6, "RPBE": null}, "spread_in_decades": 0.6}]}]}, "notes": ["rev-vdW-DF2's values are less sure, since the program warned of the adsorbed complex (density in vacuum).", "RPBE's values are less sure, since the program warned of the saddle, the path's end and the adsorbed complex (density in vacuum).", "r²SCAN+rVV10 on a finer k-mesh's values are less sure, since the program warned of the adsorbed complex (density in vacuum)."], "states": {"about": "All of these are r²SCAN+rVV10's, unless a key names another method. An atom's number is its place in the cell, and a bonded neighbour is any atom within about 1.3 times the sum of the covalent radii, which at a saddle can be a mere contact. Energies count from the surface before the step, with any arriving gas far away. An imaginary wavenumber is from DFT's curvature along a direction that the optimiser's model gave, so its size is a lower limit. Stiff vibrations are the harmonic ones above 1300 cm⁻¹, of the atoms around the reacting bonds alone. Atoms' moments are Hirshfeld's. Where a molecule has no bound empty level, its LUMO is a state of its box. A d band's centre is taken from 10 eV below the Fermi level to 5 eV above. The dipole is the whole cell's, and is positive where its positive end is on top.", "in_order": [{"state": "the surface before the step", "is": "a minimum", "bonded_neighbours_Å": {"Ti82": "N69 2.00, N104 2.12, N95 2.12, N103 2.12, N94 2.12", "Ti86": "N73 2.00, N93 2.12, N94 2.12, N95 2.12, N99 2.12"}, "bader_charges_e": {"Ti82": 1.84, "Ti86": 1.84}, "work_function_eV": 2.79, "d_band_centres_from_the_fermi_level_eV": {"Ti82": 0.6, "Ti86": 0.6}, "dipole_e_Å": -0.14}, {"state": "the arriving gas", "is": "a molecule of CoC₇H₅O₂", "lengths_Å": {"Co105–C118": 1.71}, "stiff_vibrations_per_cm": [2054], "bonded_neighbours_Å": {"Co105": "C116 1.71, C118 1.71, C107 2.05, C110 2.06, C109 2.09, C106 2.09, C108 2.09", "C118": "O119 1.15, Co105 1.71"}, "bader_charges_e": {"Co105": 0.68, "C118": 0.97}, "homo_lumo_gap_eV": {"r²SCAN+rVV10": 3.02}}, {"state": "the adsorbed complex", "is": "a minimum off the path, the lowest that was found with the gas whole, which may lie at another site", "energy_eV": -1.37, "lengths_Å": {"Co105–C118": 1.69, "O117–Ti83": 2.25, "O119–Ti86": 2.3}, "stiff_vibrations_per_cm": [1833], "bonded_neighbours_Å": {"Ti83": "N70 2.07, N92 2.12, N95 2.12, N96 2.12, N104 2.13, O117 2.25", "Ti86": "N73 2.06, N93 2.11, N99 2.12, N95 2.12, N94 2.13, O119 2.30", "Co105": "C118 1.69, C116 1.75, C106 2.17, C110 2.17, C109 2.20, C108 2.22, C107 2.25, Ti82 3.02", "O117": "C116 1.19, Ti83 2.25", "C118": "O119 1.18, Co105 1.69", "O119": "C118 1.18, Ti86 2.30"}, "bader_charges_e": {"Ti83": 1.91, "Ti86": 1.9, "Co105": 0.6, "O117": -1.29, "C118": 0.81, "O119": -1.28, "sum over the atoms from the gas": -0.74}, "moments_muB": {"cell": 0.96, "Ti83": 0.01, "Ti86": 0.0, "Co105": 0.59, "O117": 0.04, "C118": -0.01, "O119": -0.01}, "work_function_eV": 3.22, "dipole_e_Å": -0.43, "other_bonds_since_the_reactants": "Ti83–O117 and Ti86–O119 formed"}, {"state": "the path's start", "is": "a minimum", "energy_eV": -1.15, "lengths_Å": {"Co105–C118": 2.02, "Co105–Ti82": 2.69, "C118–Ti86": 2.27}, "other_bonds_since_the_reactants": "Ti83–O117 formed"}, {"state": "the saddle", "is": "a saddle", "energy_eV": -1.04, "lengths_Å": {"Co105–C118": 2.75, "Co105–Ti82": 2.43, "C118–Ti86": 2.24}, "imaginary_wavenumber_per_cm": 75, "stiff_vibrations_per_cm": [1980], "bonded_neighbours_Å": {"Ti82": "N103 2.12, N94 2.14, N104 2.15, N95 2.16, N69 2.32, C116 2.56", "Ti86": "N95 2.11, N94 2.11, N73 2.11, N93 2.13, N99 2.14, C118 2.24", "Co105": "C116 1.65, C107 2.10, C106 2.11, C108 2.12, C109 2.13, C110 2.13", "C118": "O119 1.15, Ti86 2.24"}, "bader_charges_e": {"Ti82": 1.84, "Ti86": 1.88, "Co105": 0.35, "C118": 0.91, "sum over the atoms from the gas": -1.1}, "work_function_eV": 3.64, "dipole_e_Å": -0.71, "other_bonds_since_the_reactants": "Ti82–C116 and Ti83–O117 formed"}, {"state": "the path's end", "is": "a minimum", "energy_eV": -1.07, "lengths_Å": {"Co105–C118": 3.28, "Co105–Ti82": 2.37, "C118–Ti86": 2.19}, "stiff_vibrations_per_cm": [2040], "bonded_neighbours_Å": {"Ti82": "N103 2.12, N94 2.14, N104 2.16, N95 2.17, N69 2.39, C116 2.52", "Ti86": "N73 2.12, N95 2.12, N94 2.13, N99 2.14, N93 2.14, C118 2.19", "Co105": "C116 1.65, C107 2.11, C106 2.11, C108 2.11, C109 2.12, C110 2.12", "C118": "O119 1.14, Ti86 2.19"}, "bader_charges_e": {"Ti82": 1.83, "Ti86": 1.85, "Co105": 0.3, "C118": 0.97, "sum over the atoms from the gas": -1.12}, "work_function_eV": 3.64, "dipole_e_Å": -0.71, "other_bonds_since_the_reactants": "Ti82–C116 and Ti83–O117 formed"}]}, "structures": {"about": "Positions in Å of the reacting groups and the atoms that hold them, with the vacuum along +z. The slab is periodic in its plane, so two bonded atoms may be printed a cell apart. The minima and saddles are r²SCAN+rVV10's.", "the path's start": "N69 9.94 4.14 10.27; N73 12.42 2.49 10.25; Ti82 9.93 4.14 12.42; Ti83 11.60 6.63 12.33; Ti86 12.41 2.48 12.39; N93 12.84 0.41 12.39; N94 10.35 2.04 12.31; N95 12.04 4.56 12.28; N99 14.51 2.90 12.37; N103 7.86 3.73 12.36; N104 9.51 6.22 12.34; Co105 10.32 3.68 15.04; C106 10.17 2.81 16.94; C107 9.17 3.82 16.81; C108 8.30 3.44 15.75; C109 8.75 2.20 15.24; C110 9.90 1.81 15.97; H111 11.00 2.82 17.63; H112 9.12 4.73 17.38; H113 7.44 4.01 15.40; H114 8.19 1.55 14.57; H115 10.47 0.91 15.81; C116 10.94 5.18 14.69; O117 11.44 6.26 14.53; C118 12.13 2.90 14.60; O119 12.96 2.76 15.44", "the saddle": "N69 9.94 4.14 10.26; N73 12.42 2.49 10.23; Ti82 9.93 4.13 12.58; Ti83 11.59 6.62 12.34; Ti86 12.41 2.49 12.35; N93 12.84 0.40 12.39; N94 10.35 2.05 12.32; N95 12.02 4.57 12.29; N99 14.52 2.90 12.37; N103 7.86 3.74 12.34; N104 9.51 6.22 12.32; Co105 9.98 3.88 15.00; C106 10.01 2.92 16.87; C107 8.93 3.84 16.81; C108 8.06 3.45 15.77; C109 8.61 2.27 15.18; C110 9.81 1.94 15.87; H111 10.85 2.98 17.54; H112 8.81 4.72 17.43; H113 7.14 3.94 15.47; H114 8.07 1.59 14.52; H115 10.44 1.09 15.67; C116 10.83 5.26 14.69; O117 11.44 6.29 14.51; C118 12.45 2.74 14.57; O119 12.97 2.73 15.59", "the path's end": "N69 9.94 4.14 10.26; N73 12.42 2.49 10.23; Ti82 9.92 4.14 12.65; Ti83 11.59 6.61 12.35; Ti86 12.43 2.49 12.35; N93 12.85 0.39 12.38; N94 10.34 2.06 12.34; N95 12.02 4.57 12.31; N99 14.52 2.90 12.37; N103 7.86 3.73 12.32; N104 9.51 6.23 12.30; Co105 9.75 4.06 15.01; C106 9.84 3.12 16.90; C107 8.70 3.98 16.83; C108 7.86 3.53 15.79; C109 8.47 2.38 15.20; C110 9.69 2.13 15.89; H111 10.68 3.22 17.56; H112 8.54 4.85 17.45; H113 6.91 3.97 15.50; H114 7.97 1.69 14.53; H115 10.37 1.31 15.70; C116 10.71 5.37 14.70; O117 11.39 6.35 14.51; C118 12.64 2.58 14.52; O119 13.00 2.58 15.60"}, "notes_on_the_results": {"doubts": ["The single point of the lowest product has a force of 0.23 eV/Å, where the run that made its structure had 0.01. That run had no spin, and the single point has moments.", "The program warned of the electronic state or energy of the path's start (density in vacuum).", "The program warned of the electronic state or energy of the adsorbed complex (density in vacuum)."]}, "run_times": ["search for the step's paths with the learned potential PET-MAD and D3(BJ) (119 atoms): 8,065 s on 16 vCPUs (AMD EPYC).", "first guesses at the step's saddles with the learned potential PET-MAD and D3(BJ) (119 atoms): 586 s on 16 vCPUs (AMD EPYC).", "searches for saddles and their ends with a learned potential, and not DFT, 3 runs (119 atoms): 32 to 457 s each on one shared H100.", "turning groups about their bonds, with no energies: 3 s on 4 vCPUs (AMD EPYC).", "relaxations with a learned potential, and not DFT, 2 runs (119 atoms): 31 to 66 s each on one shared H100.", "checks of the proposed structures with the learned potential PET-MAD and D3(BJ), 2 runs (119 atoms): 47 to 132 s each on 8 vCPUs (Intel Xeon).", "r²SCAN+rVV10 relaxation in our DFT code, with the learned potential PET-MAD choosing the steps, 7 runs (104 to 119 atoms): 161 to 959 s each on 16 vCPUs (AMD EPYC, Intel Xeon).", "r²SCAN+rVV10 single point in our DFT code, with a search for lower electronic states, 10 runs (104 to 119 atoms): 948 to 3,507 s each on 16 vCPUs (AMD EPYC, AMD EPYC 9755, Intel Xeon, Intel Xeon 6975P-C).", "r²SCAN+rVV10 relaxation of a molecule in our DFT code, with the learned potential PET-MAD choosing the steps, 2 runs (15 atoms): 43 to 126 s each on 8 vCPUs (AMD EPYC).", "r²SCAN+rVV10 single point of a molecule in our DFT code, with a search for lower electronic states, 2 runs (15 atoms): 55 to 120 s each on 8 vCPUs (AMD EPYC).", "r²SCAN+rVV10 search for saddles and their ends in our DFT code, with the learned potential PET-MAD choosing the steps (119 atoms): 14,566 s on 16 vCPUs (AMD EPYC).", "r²SCAN+rVV10 relaxation in our DFT code, with the learned potential PET-MAD choosing the steps, 3 runs (119 atoms): 1,146 to 2,072 s each on 32 vCPUs (AMD EPYC).", "r²SCAN+rVV10 single point in our DFT code, with a search for lower electronic states, 3 runs (119 atoms): 375 to 1,187 s each on 32 vCPUs (AMD EPYC, Intel Xeon).", "search for the lowest product with the learned potential PET-MAD and D3(BJ) (119 atoms): 267 s on 16 vCPUs (Intel Xeon).", "rev-vdW-DF2 single point in our DFT code, with a search for lower electronic states (119 atoms): 221 s on 32 vCPUs (AMD EPYC).", "RPBE single point in our DFT code, with a search for lower electronic states (119 atoms): 227 s on 32 vCPUs (AMD EPYC).", "r²SCAN+rVV10 single point in our DFT code, with a search for lower electronic states, 2 runs (104 to 119 atoms): 915 to 1,266 s each on 60 vCPUs (AMD EPYC, Intel Xeon).", "rev-vdW-DF2 single point of a molecule in our DFT code, with a search for lower electronic states (15 atoms): 26 s on 8 vCPUs (AMD EPYC).", "RPBE single point of a molecule in our DFT code, with a search for lower electronic states (15 atoms): 24 s on 8 vCPUs (AMD EPYC).", "rev-vdW-DF2 single point in our DFT code, with a search for lower electronic states (104 atoms): 700 s on 16 vCPUs (AMD EPYC 9755).", "RPBE single point in our DFT code, with a search for lower electronic states (104 atoms): 407 s on 16 vCPUs (AMD EPYC).", "rev-vdW-DF2 single points on 3 structures in our DFT code, with a search for lower electronic states (119 atoms): 948 s on 32 vCPUs (Intel Xeon).", "RPBE single points on 3 structures in our DFT code, with a search for lower electronic states (119 atoms): 834 s on 32 vCPUs (AMD EPYC).", "r²SCAN+rVV10 single points on 3 structures in our DFT code, with a search for lower electronic states (119 atoms): 2,213 s on 60 vCPUs (AMD EPYC).", "r²SCAN+rVV10 force constants by finite differences in our DFT code (119 atoms): 9,874 s on 32 vCPUs (Intel Xeon).", "r²SCAN+rVV10 force constants by finite differences in our DFT code, 3 runs (104 to 119 atoms): 1,696 to 8,578 s each on 16 vCPUs (AMD EPYC, Intel Xeon).", "r²SCAN+rVV10 force constants by finite differences in our DFT code (15 atoms): 161 s on 8 vCPUs (AMD EPYC 9755)."]}